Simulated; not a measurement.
{"formula": "AlCrSnO6", "space_group": "P4_2nm", "property": "relaxed structure and formation energy", "method": {"name": "r²SCAN+U (U = 1 eV on Cr)", "program": "dft", "known_error": "On oxides and halides with a U in our tests, it missed measured formation enthalpies by 0.03 eV per atom and volumes by 1% on average. Its competing phases and elements may have used one too. Put on one zero, their energies agreed within 0.13 meV per atom in nine of ten, but about one magnetic run in fifty ended in another state."}, "notes": ["A learned potential took the relaxation's first steps, and DFT finished it. No distortion of lower symmetry was looked for, except any that an order of spins or orbitals brings, so the crystal may be unstable against one.", "The values with spin–orbit coupling rest on a further run, with no atom moved and the spins started along c. All the others leave it out.", "The hull is built from a list of measured and predicted phases of these elements, in the same method. Most of those were relaxed by a learned potential and then loosely by DFT, which in a few left the potential's cell as it was.", "The energies of the metals with a U, and of O₂, F₂ and Cl₂, each have a shift that is fitted to measured formation enthalpies.", "A label such as O1 counts that element's sites, in the structure's order.", "The formation energy is relative to fcc Al, Cr's fitted energy, grey Sn and O₂'s fitted energy.", "Our list of phases has no other structure of this formula, so none was compared.", "r²SCAN+U can choose the wrong magnetic order, or give one to a crystal that really has none."], "caution": "Some of these results are doubtful; see the notes after them.", "structure": {"cell": {"a": 4.502, "c": 8.921}, "sites": [["Al", "2a", 0, 0, 0], ["Cr", "2a", 0, 0, 0.3314], ["Sn", "2a", 0, 0, 0.6656], ["O", "4c", 0.1824, 0.1824, 0.1677], ["O", "4c", 0.2032, 0.2032, 0.4877], ["O", "4c", 0.2086, 0.2086, 0.8428]], "relaxed_in": "r²SCAN+U (U = 1 eV on Cr)", "before_relaxation": {"source": "a calculated one from the Alexandria database", "space_group": "P4_2nm", "cell": {"a": 4.58, "c": 9.065}, "sites": [["Al", "2a", 0, 0, 0], ["Cr", "2a", 0, 0, 0.332], ["Sn", "2a", 0, 0, 0.6663], ["O", "4c", 0.1827, 0.1827, 0.165], ["O", "4c", 0.2042, 0.2042, 0.4886], ["O", "4c", 0.205, 0.205, 0.8435]]}}, "values": {"formation_energy_eV_per_atom": -2.178, "energy_above_hull_meV_per_atom": 117, "band_gap_eV": 0.0, "states_at_fermi_level_per_eV_per_atom": 0.06, "unenhanced_sommerfeld_coefficient_mJ_per_K2_per_mol_of_atoms": 0.14, "density_g_per_cm3": 5.39, "volume_Å3_per_atom": 10.04, "magnetic_order": "ferromagnetic", "kind_of_order_is_decided_in_this_method": false, "net_moment_μB_per_formula_unit": 1.0, "formation_energy_with_spin_orbit_eV_per_atom": -2.176, "band_gap_with_spin_orbit_eV": 0.0, "states_at_fermi_level_with_spin_orbit_per_eV_per_atom": 0.06, "dimensions_of_bonding": 3, "is_polar": true, "nearest_neighbours_Å": {"Cr–O": 1.86, "Al–O": 1.89, "Sn–O": 2.02}, "neighbours": {"Al": "6 O (4 at 1.89 and 2 at 1.93 Å) [AlO₆ octahedron, angles 76 to 99°]", "Cr": "6 O (2 at 1.86, 2 at 1.87 and 2 at 1.90 Å) [CrO₆ octahedron, angles 77 to 99°]", "Sn": "6 O (2 at 2.02, 2 at 2.05 and 2 at 2.06 Å) [SnO₆ octahedron, angles 78 to 101°]", "O1": "1 Cr at 1.87 Å, 1 Al at 1.89 Å and 1 Sn at 2.02 Å", "O2": "1 Al at 1.89 Å, 1 Cr at 1.90 Å and 1 Sn at 2.05 Å", "O3": "1 Cr at 1.86 Å, 1 Al at 1.93 Å and 1 Sn at 2.06 Å"}, "shortest_distances_of_other_pairs_Å": {"Al–Cr": 2.96, "Cr–Sn": 2.98, "Al–Sn": 2.98}, "lowest_mixture_of_other_formulas": [{"formula": "Cr5O12", "space_group": "Pbcn", "share_of_atoms": 0.378, "formation_energy_eV_per_atom": -1.84, "structure_is_from": "the Materials Project"}, {"formula": "SnO2", "space_group": "P4_2/mnm", "share_of_atoms": 0.333, "formation_energy_eV_per_atom": -1.968, "structure_is_from": "the Materials Project"}, {"formula": "Al2O3", "space_group": "R-3c", "share_of_atoms": 0.278, "formation_energy_eV_per_atom": -3.397, "structure_is_from": "the Materials Project"}, {"formula": "O2", "share_of_atoms": 0.011}], "energy_above_that_mixture_meV_per_atom": 117}, "notes_on_the_results": {"notes": ["The states at the Fermi level are averaged over about 0.1 eV. Its bands overlap so little that this average may be what gives it most of them, so they and the Sommerfeld coefficient are only rough.", "Through its 6 O, Al shares edges with 1 Cr and 1 Sn, and corners with 4 Cr and 4 Sn. Through its 6 O, Cr shares edges with 1 Al and 1 Sn, and corners with 4 Al and 4 Sn. Through its 6 O, Sn shares edges with 1 Al and 1 Cr, and corners with 4 Al and 4 Cr.", "The magnetic order is undecided, since the lowest states are too close to rank with confidence.", "Occupations of the d shells' natural orbitals, out of 1 for each spin, with U = 1 eV on Cr: Cr, majority 0.98, 0.49, 0.47, 0.46, 0.41 and minority 0.38, 0.37, 0.26, 0.24, 0.12.", "The electrons with a U may settle in several states, and this is the lowest that a search found in this cell.", "It has no gap, as the valence and conduction bands overlap, by at least 0.10 eV.", "With spin–orbit coupling it has no gap, as the valence and conduction bands, of both spins together, overlap by at least 0.10 eV. Without it there is none, as they overlap by at least 0.10 eV. The two overlaps come from different k-points, so a change in them needn't all be the coupling's.", "The crystal comes out as a metal with its U, which suits insulators: a U favours moments, and an order of charges or orbitals that would open a gap can be missed."]}, "run_times": {"relaxation_and_ground_state": ["The learned potential PET-OMat, first guess at the structure, which DFT may not use (18 atoms): 12 s on 4 vCPUs (AMD EPYC).", "r²SCAN+U single point, 18 runs (18 atoms): from 11 s (144 k-points, light settings) to 33 s (128 k-points, spin-polarised, light settings) on 4 vCPUs (AMD EPYC), summing to 6.0 min.", "r²SCAN+U single point, 12 runs (spin-polarised): from 14 s (36 atoms, 75 k-points, light settings) to 61 s (36 atoms, 256 k-points) on 16 vCPUs (AMD EPYC), summing to 5.1 min.", "r²SCAN+U search for the lowest filling of the orbitals, 2 runs (18 atoms, 18 k-points, spin-polarised, light settings): 15 to 78 s each on 4 vCPUs (AMD EPYC).", "r²SCAN+U relaxation, 2 runs (18 atoms, 192 k-points, spin-polarised): 25 s (4 steps) and 26 s (6 steps) on 16 vCPUs (AMD EPYC).", "r²SCAN+U single point with band energies, 4 runs (18 atoms, 512 k-points, spin-polarised): from 25 s (bands at 13 k-points) to 61 s (bands at 369 k-points) on 16 vCPUs (AMD EPYC), summing to 3.0 min.", "r²SCAN+U single point with density of states (18 atoms, 128 k-points, 1,024-point k-mesh for the density of states, spin-polarised): 25 s on 16 vCPUs (AMD EPYC).", "r²SCAN+U+SOC single point with density of states (18 atoms, 128 k-points, 1,024-point k-mesh for the density of states): 2.7 min on 16 vCPUs (AMD EPYC).", "r²SCAN+U+SOC single point with band energies (18 atoms, 128 k-points, bands at 16 k-points): 81 s on 16 vCPUs (AMD EPYC).", "Together these used 4.1 vCPU-hours."]}}